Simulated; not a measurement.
{"formula": "Na2VCl5", "space_group": "C2/m", "property": "orbital make-up of the electronic states", "method": {"name": "r²SCAN+U+rVV10 (U = 1 eV on V), with Löwdin's projections of the states", "program": "our DFT code", "known_error": "In our tests on eleven compounds of Cr to Ni, VASP's U, which acts on other orbitals than our DFT code's, gave the d states 1 to 9 points more of the valence edge, in one made the lowest empty state another band's, and moved the d states' centre up by up to 0.4 eV and the anion's p down by up to 0.6 in the five where those were compared, while another choice of orbitals often changes a share by 10 to 60% of itself."}, "notes": ["Our DFT code projects the states on free atoms' orbitals, made orthogonal by Löwdin's method, and our own script averages over energy, so counts and shares are approximate.", "A shell's centre is the mean energy of the middle 80% of its filled states, over all its element's atoms, and its marks are the means around their 10% and 90% points. Its count includes its share of the bonds, so a formally empty shell has one too.", "Energies are from the valence-band top, and states are counted down to −17 eV. A shell may have gaps between its marks, so its centre is a mean and needn't be a level. Weight in a distant band can pull a mark far out, and the centre too.", "The U lowers the filled states of the shell that it acts on and raises the empty ones, so these figures depend on its size.", "The shares of the highest filled and the lowest empty state are means over any states that are degenerate with them. Those within 0.3 eV can differ, since a flatter band nearby can outweigh that state.", "The rest of the states lies in shells that aren't named, such as most elements' outer s, or in no orbital, as between the atoms. Most metals' empty p shells aren't projected on, so their neighbours' counts and shares take in part of that weight.", "The remaining notes are on the crystal's structure and ground state.", "In our tests on five chlorides and bromides, the gap in r²SCAN with a U was up to 1.5 eV too narrow.", "r²SCAN+U+rVV10 can choose the wrong magnetic order, or give one to a crystal that really has none."], "caution": "The crystal's structure or ground state is in some doubt; see the notes after the results.", "structure": {"cell": {"a": 11.976, "b": 5.156, "c": 8.062, "beta": 127.39}, "sites": [["Na", "4i", 0.2029, 0, 0.7562], ["V", "2a", 0, 0, 0], ["Cl", "2b", 0, 0.5, 0], ["Cl", "4i", 0.0587, 0, 0.3348], ["Cl", "4i", 0.2415, 0, 0.1501]], "relaxed_in": "r²SCAN+U+rVV10 (U = 1 eV on V)", "starting_structure": "a calculated one from the Alexandria database"}, "values": {"filled_shells": {"V 3d": {"electrons_per_atom": 3.3, "centre_eV": -1.85, "lower_mark_eV": -4.4, "upper_mark_eV": 0.0}, "Cl 3p": {"electrons_per_atom": 5.6, "centre_eV": -2.11, "lower_mark_eV": -3.5, "upper_mark_eV": -0.9}}, "shares_within_0.3_eV_of_the_valence_band_top_percent": {"V 3d": 61, "Cl 3p": 38, "the rest": 1}, "shares_within_0.3_eV_of_the_conduction_band_bottom_percent": {"V 3d": 84, "Cl 3p": 14, "the rest": 2}, "shares_of_the_highest_filled_state_percent": {"V 3d": 57, "Cl 3p": 42, "the rest": 1}, "shares_of_the_lowest_empty_state_percent": {"V 3d": 84, "Cl 3p": 13, "the rest": 3}}, "ground_state": {"method": "r²SCAN+U+rVV10", "program": "our DFT code", "energy_above_hull_meV_per_atom": 62, "magnetic_order": "antiferromagnetic"}, "notes_on_the_results": {"notes": ["The remaining notes are on the crystal's structure and ground state.", "The electrons with a U may settle in several states, and this is the lowest that a search found in this cell."]}, "run_times": {"this_property": ["Our DFT code, r²SCAN+U+rVV10 single point with density of states (16 atoms, 48 k-points, 567-point k-mesh for the density of states, spin-polarised): 90 s on 16 vCPUs (Intel Xeon)."]}}